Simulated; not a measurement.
{"series": "Short-range repulsion between Cs and another atom", "what_changes": "the other atom's element", "about": "These values are gathered from the members' own records, and the series may have further members that aren't given here. A pair of members is compared in the methods that have both. The methods disagree on it if two put it in opposite orders, each by more than any stated margin, and it's otherwise too close to tell if one is within that margin. Signs are counted likewise. A percentage is null where the mean size is within the margin. Agreement between methods doesn't show that they're right.", "quantities": [{"quantity": "the closest approach at 10 eV, in Å", "methods_and_checks": [{"for": ["H", "He", "Li", "Be", "B", "C", "N", "O", "F", "Ne", "Na", "Mg", "Al", "Si", "P", "S", "Cl", "Ar", "Ca", "Sc", "Ti", "V", "Cr", "Mn", "Fe", "Co", "Ni", "Cu", "Zn", "Ga", "Ge", "As", "Se", "Br", "Kr", "Rb", "Sr", "Y", "Zr", "Nb", "Mo", "Ru", "Rh", "Pd", "Ag", "Cd", "In", "Sn", "Sb", "Te", "I", "Xe", "Cs", "La", "Lu", "Hf", "Ta", "W", "Re", "Os", "Ir", "Pt", "Au", "Hg", "Tl", "Pb", "Bi"], "about": "All-electron calculations in PySCF, spin-unrestricted, with scalar relativity (spin-free X2C), Gaussian nuclei, density fitting and no spin–orbit coupling. The basis is Dyall's uncontracted all-electron triple-zeta one, to which we added even-tempered diffuse functions, and d and f functions in its gaps. It has no counterpoise correction. Of the functionals, r²SCAN is the main one, and only ωB97M-V has a term for dispersion. At each distance r²SCAN searched the spins and the numbers of filled σ, π, δ and φ orbitals, in the like double-zeta basis, with real orbitals and the symmetry C2v. It moved one electron at a time, tried the neighbouring distances' configurations and orbitals, and tried opposite spins on the two atoms. The other methods ranked up to twelve of its configurations within 2 eV of its lowest, in that basis. Its own lowest few and each of theirs were then run in the triple-zeta basis, where each method gives its lowest. They all start from r²SCAN's orbitals, so they can miss a state that it puts higher or lacks, as where Hartree–Fock would part the two spins further, or slide into another of the same symmetry. No solution's stability was tested, so one may be a saddle point, and too high. For each free atom, up to eight within 2 eV were run in every method. A d-block atom was also run from every high-spin filling of its s and d orbitals, and of their hybrids. Under about 100 eV, Hartree–Fock then made a like search of its own for the pair, and gives the lower of its two results. MP2 and CCSD(T) weren't run on that search's states. The turning point of a head-on collision with that energy in the centre-of-mass frame, by interpolating each method's energies. MP2 and CCSD(T) freeze the inner shells of heavy pairs. Hartree–Fock has no correlation, so it's also tallied apart. Pairs of noble gases missed our check against 26 curves of 14 pairs, which were fitted to the scattering of fast beams between 1954 and 1974, and mostly come from one review (Leonas, Sov. Phys. Usp. 15, 266 (1973)). At the middles of those curves, from 0.4 to 78 eV, r²SCAN's closest approach is off by a mean 5.4% (the mark was 5%, the signed mean is +3.7% and the worst 13%), CCSD(T)'s by 5.4% and the ZBL formula's by 9.7%. In its changes between pairs, of a mean 0.61 Å, r²SCAN is off by 21% (the mark was a third), with the right sign in 219 of the 222 over 0.1 Å. Other pairs are unchecked."}, {"for": ["Tc"], "about": "All-electron calculations in PySCF, spin-unrestricted, with scalar relativity (spin-free X2C), Gaussian nuclei, density fitting and no spin–orbit coupling. The basis is Dyall's uncontracted all-electron triple-zeta one, to which we added even-tempered diffuse functions, and d and f functions in its gaps. It has no counterpoise correction. Of the functionals, r²SCAN is the main one, and only ωB97M-V has a term for dispersion. At each distance r²SCAN searched the spins and the numbers of filled σ, π, δ and φ orbitals, in the like double-zeta basis, with real orbitals and the symmetry C2v. It moved one electron at a time, tried the neighbouring distances' configurations and orbitals, and tried opposite spins on the two atoms. The other methods ranked up to twelve of its configurations within 2 eV of its lowest, in that basis. Its own lowest few and each of theirs were then run in the triple-zeta basis, where each method gives its lowest. They all start from r²SCAN's orbitals, so they can miss a state that it puts higher or lacks, as where Hartree–Fock would part the two spins further, or slide into another of the same symmetry. No solution's stability was tested, so one may be a saddle point, and too high. For each free atom, up to eight within 2 eV were run in every method. A d-block atom was also run from every high-spin filling of its s and d orbitals, and of their hybrids. Under about 100 eV, Hartree–Fock then made a like search of its own for the pair, and gives the lower of its two results. MP2 and CCSD(T) weren't run on that search's states. Since r²SCAN doesn't keep Tc's d⁵s², every method, with MP2 and CCSD(T), was also run under about 15 eV from the free atoms' Hartree–Fock orbitals, with Tc in that state and any spins opposed, and gives its lowest result. The turning point of a head-on collision with that energy in the centre-of-mass frame, by interpolating each method's energies. MP2 and CCSD(T) freeze the inner shells of heavy pairs. Hartree–Fock has no correlation, so it's also tallied apart. Pairs of noble gases missed our check against 26 curves of 14 pairs, which were fitted to the scattering of fast beams between 1954 and 1974, and mostly come from one review (Leonas, Sov. Phys. Usp. 15, 266 (1973)). At the middles of those curves, from 0.4 to 78 eV, r²SCAN's closest approach is off by a mean 5.4% (the mark was 5%, the signed mean is +3.7% and the worst 13%), CCSD(T)'s by 5.4% and the ZBL formula's by 9.7%. In its changes between pairs, of a mean 0.61 Å, r²SCAN is off by 21% (the mark was a third), with the right sign in 219 of the 222 over 0.1 Å. Other pairs are unchecked."}], "members": [{"member": "H", "r²SCAN": 1.135, "LDA": 1.126, "PBE0": 1.138, "ωB97M-V": 1.141, "Hartree–Fock": 1.173, "MP2": 1.148, "CCSD(T)": 1.141}, {"member": "He", "r²SCAN": 1.384, "LDA": 1.362, "PBE0": 1.38, "ωB97M-V": 1.384, "Hartree–Fock": 1.405, "MP2": 1.387, "CCSD(T)": 1.386}, {"member": "Li", "r²SCAN": 1.495, "LDA": 1.466, "PBE0": 1.492, "ωB97M-V": 1.486, "Hartree–Fock": 1.533, "MP2": 1.491, "CCSD(T)": 1.486}, {"member": "Be", "r²SCAN": 1.512, "LDA": 1.502, "PBE0": 1.519, "ωB97M-V": 1.539, "Hartree–Fock": 1.551, "MP2": 1.534, "CCSD(T)": 1.545}, {"member": "B", "r²SCAN": 1.468, "LDA": 1.447, "PBE0": 1.471, "ωB97M-V": 1.48, "Hartree–Fock": 1.527, "MP2": 1.481, "CCSD(T)": 1.487}, {"member": "C", "r²SCAN": 1.415, "LDA": 1.391, "PBE0": 1.415, "ωB97M-V": 1.422, "Hartree–Fock": 1.488, "MP2": 1.425, "CCSD(T)": 1.431}, {"member": "N", "r²SCAN": 1.37, "LDA": 1.343, "PBE0": 1.368, "ωB97M-V": 1.371, "Hartree–Fock": 1.457, "MP2": 1.375, "CCSD(T)": 1.381}, {"member": "O", "r²SCAN": 1.338, "LDA": 1.315, "PBE0": 1.339, "ωB97M-V": 1.342, "Hartree–Fock": 1.397, "MP2": 1.344, "CCSD(T)": 1.349}, {"member": "F", "r²SCAN": 1.373, "LDA": 1.349, "PBE0": 1.373, "ωB97M-V": 1.374, "Hartree–Fock": 1.418, "MP2": 1.375, "CCSD(T)": 1.379}, {"member": "Ne", "r²SCAN": 1.631, "LDA": 1.605, "PBE0": 1.629, "ωB97M-V": 1.633, "Hartree–Fock": 1.656, "MP2": 1.636, "CCSD(T)": 1.637}, {"member": "Na", "r²SCAN": 1.734, "LDA": 1.7, "PBE0": 1.729, "ωB97M-V": 1.725, "Hartree–Fock": 1.775, "MP2": 1.726, "CCSD(T)": 1.725}, {"member": "Mg", "r²SCAN": 1.82, "LDA": 1.8, "PBE0": 1.824, "ωB97M-V": 1.834, "Hartree–Fock": 1.869, "MP2": 1.833, "CCSD(T)": 1.833}, {"member": "Al", "r²SCAN": 1.774, "LDA": 1.758, "PBE0": 1.779, "ωB97M-V": 1.787, "Hartree–Fock": 1.831, "MP2": 1.791, "CCSD(T)": 1.793}, {"member": "Si", "r²SCAN": 1.736, "LDA": 1.713, "PBE0": 1.737, "ωB97M-V": 1.741, "Hartree–Fock": 1.805, "MP2": 1.755, "CCSD(T)": 1.758}, {"member": "P", "r²SCAN": 1.696, "LDA": 1.668, "PBE0": 1.694, "ωB97M-V": 1.695, "Hartree–Fock": 1.775, "MP2": 1.71, "CCSD(T)": 1.714}, {"member": "S", "r²SCAN": 1.693, "LDA": 1.667, "PBE0": 1.693, "ωB97M-V": 1.697, "Hartree–Fock": 1.763, "MP2": 1.704, "CCSD(T)": 1.711}, {"member": "Cl", "r²SCAN": 1.743, "LDA": 1.715, "PBE0": 1.741, "ωB97M-V": 1.746, "Hartree–Fock": 1.805, "MP2": 1.75, "CCSD(T)": 1.757}, {"member": "Ar", "r²SCAN": 1.927, "LDA": 1.892, "PBE0": 1.923, "ωB97M-V": 1.934, "Hartree–Fock": 1.976, "MP2": 1.933, "CCSD(T)": 1.938}, {"member": "Ca", "r²SCAN": 1.922, "LDA": 1.884, "PBE0": 1.93, "ωB97M-V": 1.945, "Hartree–Fock": 2.032, "MP2": 1.958, "CCSD(T)": 1.963}, {"member": "Sc", "r²SCAN": 1.828, "LDA": 1.787, "PBE0": 1.832, "ωB97M-V": 1.846, "Hartree–Fock": 1.94, "MP2": 1.848, "CCSD(T)": 1.86}, {"member": "Ti", "r²SCAN": 1.766, "LDA": 1.72, "PBE0": 1.768, "ωB97M-V": 1.782, "Hartree–Fock": 1.889, "MP2": 1.778, "CCSD(T)": 1.792}, {"member": "V", "r²SCAN": 1.724, "LDA": 1.679, "PBE0": 1.727, "ωB97M-V": 1.73, "Hartree–Fock": 1.845, "MP2": 1.723, "CCSD(T)": 1.738}, {"member": "Cr", "r²SCAN": 1.73, "LDA": 1.682, "PBE0": 1.735, "ωB97M-V": 1.731, "Hartree–Fock": 1.83, "MP2": 1.734, "CCSD(T)": 1.736}, {"member": "Mn", "r²SCAN": 1.7, "LDA": 1.636, "PBE0": 1.715, "ωB97M-V": 1.722, "Hartree–Fock": 1.903, "MP2": 1.68, "CCSD(T)": 1.741}, {"member": "Fe", "r²SCAN": 1.621, "LDA": 1.57, "PBE0": 1.64, "ωB97M-V": 1.646, "Hartree–Fock": 1.821, "MP2": 1.574, "CCSD(T)": 1.652}, {"member": "Co", "r²SCAN": 1.573, "LDA": 1.524, "PBE0": 1.591, "ωB97M-V": 1.598, "Hartree–Fock": 1.785, "MP2": 1.506, "CCSD(T)": 1.593}, {"member": "Ni", "r²SCAN": 1.555, "LDA": 1.524, "PBE0": 1.566, "ωB97M-V": 1.573, "Hartree–Fock": 1.75, "MP2": 1.536, "CCSD(T)": 1.572}, {"member": "Cu", "r²SCAN": 1.623, "LDA": 1.599, "PBE0": 1.635, "ωB97M-V": 1.636, "Hartree–Fock": 1.709, "MP2": 1.622, "CCSD(T)": 1.632}, {"member": "Zn", "r²SCAN": 1.781, "LDA": 1.76, "PBE0": 1.795, "ωB97M-V": 1.8, "Hartree–Fock": 1.861, "MP2": 1.798, "CCSD(T)": 1.807}, {"member": "Ga", "r²SCAN": 1.791, "LDA": 1.771, "PBE0": 1.801, "ωB97M-V": 1.808, "Hartree–Fock": 1.861, "MP2": 1.808, "CCSD(T)": 1.816}, {"member": "Ge", "r²SCAN": 1.793, "LDA": 1.768, "PBE0": 1.799, "ωB97M-V": 1.804, "Hartree–Fock": 1.869, "MP2": 1.805, "CCSD(T)": 1.812}, {"member": "As", "r²SCAN": 1.784, "LDA": 1.753, "PBE0": 1.786, "ωB97M-V": 1.789, "Hartree–Fock": 1.868, "MP2": 1.793, "CCSD(T)": 1.8}, {"member": "Se", "r²SCAN": 1.804, "LDA": 1.775, "PBE0": 1.805, "ωB97M-V": 1.812, "Hartree–Fock": 1.876, "MP2": 1.811, "CCSD(T)": 1.821}, {"member": "Br", "r²SCAN": 1.865, "LDA": 1.836, "PBE0": 1.864, "ωB97M-V": 1.87, "Hartree–Fock": 1.929, "MP2": 1.868, "CCSD(T)": 1.878}, {"member": "Kr", "r²SCAN": 2.04, "LDA": 2.003, "PBE0": 2.035, "ωB97M-V": 2.046, "Hartree–Fock": 2.091, "MP2": 2.052, "CCSD(T)": 2.057}, {"member": "Rb", "r²SCAN": 2.048, "LDA": 2.005, "PBE0": 2.042, "ωB97M-V": 2.043, "Hartree–Fock": 2.119, "MP2": 2.054, "CCSD(T)": 2.059}, {"member": "Sr", "r²SCAN": 2.048, "LDA": 2.014, "PBE0": 2.051, "ωB97M-V": 2.067, "Hartree–Fock": 2.138, "MP2": 2.079, "CCSD(T)": 2.086}, {"member": "Y", "r²SCAN": 1.962, "LDA": 1.925, "PBE0": 1.959, "ωB97M-V": 1.974, "Hartree–Fock": 2.052, "MP2": 1.973, "CCSD(T)": 1.987}, {"member": "Zr", "r²SCAN": 1.892, "LDA": 1.852, "PBE0": 1.886, "ωB97M-V": 1.9, "Hartree–Fock": 1.98, "MP2": 1.892, "CCSD(T)": 1.91}, {"member": "Nb", "r²SCAN": 1.845, "LDA": 1.805, "PBE0": 1.841, "ωB97M-V": 1.843, "Hartree–Fock": 1.933, "MP2": 1.833, "CCSD(T)": 1.847}, {"member": "Mo", "r²SCAN": 1.841, "LDA": 1.789, "PBE0": 1.835, "ωB97M-V": 1.83, "Hartree–Fock": 1.944, "MP2": 1.824, "CCSD(T)": 1.841}, {"member": "Tc", "r²SCAN": 1.768, "LDA": 1.726, "PBE0": 1.765, "ωB97M-V": 1.768, "Hartree–Fock": 1.902, "MP2": 1.757, "CCSD(T)": 1.782}, {"member": "Ru", "r²SCAN": 1.712, "LDA": 1.676, "PBE0": 1.714, "ωB97M-V": 1.713, "Hartree–Fock": 1.821, "MP2": 1.693, "CCSD(T)": 1.719}, {"member": "Rh", "r²SCAN": 1.667, "LDA": 1.635, "PBE0": 1.67, "ωB97M-V": 1.671, "Hartree–Fock": 1.765, "MP2": 1.648, "CCSD(T)": 1.673}, {"member": "Pd", "r²SCAN": 1.692, "LDA": 1.674, "PBE0": 1.701, "ωB97M-V": 1.711, "Hartree–Fock": 1.75, "MP2": 1.695, "CCSD(T)": 1.705}, {"member": "Ag", "r²SCAN": 1.787, "LDA": 1.758, "PBE0": 1.794, "ωB97M-V": 1.796, "Hartree–Fock": 1.863, "MP2": 1.786, "CCSD(T)": 1.796}, {"member": "Cd", "r²SCAN": 1.93, "LDA": 1.904, "PBE0": 1.938, "ωB97M-V": 1.94, "Hartree–Fock": 1.997, "MP2": 1.943, "CCSD(T)": 1.951}, {"member": "In", "r²SCAN": 1.94, "LDA": 1.916, "PBE0": 1.947, "ωB97M-V": 1.951, "Hartree–Fock": 2.003, "MP2": 1.954, "CCSD(T)": 1.962}, {"member": "Sn", "r²SCAN": 1.95, "LDA": 1.92, "PBE0": 1.952, "ωB97M-V": 1.955, "Hartree–Fock": 2.022, "MP2": 1.96, "CCSD(T)": 1.968}, {"member": "Sb", "r²SCAN": 1.95, "LDA": 1.913, "PBE0": 1.948, "ωB97M-V": 1.95, "Hartree–Fock": 2.032, "MP2": 1.958, "CCSD(T)": 1.966}, {"member": "Te", "r²SCAN": 1.975, "LDA": 1.942, "PBE0": 1.974, "ωB97M-V": 1.983, "Hartree–Fock": 2.048, "MP2": 1.98, "CCSD(T)": 1.992}, {"member": "I", "r²SCAN": 2.035, "LDA": 2.003, "PBE0": 2.032, "ωB97M-V": 2.041, "Hartree–Fock": 2.101, "MP2": 2.035, "CCSD(T)": 2.049}, {"member": "Xe", "r²SCAN": 2.184, "LDA": 2.145, "PBE0": 2.178, "ωB97M-V": 2.19, "Hartree–Fock": 2.242, "MP2": 2.198, "CCSD(T)": 2.203}, {"member": "Cs", "r²SCAN": 2.169, "LDA": 2.125, "PBE0": 2.162, "ωB97M-V": 2.165, "Hartree–Fock": 2.249, "MP2": 2.178, "CCSD(T)": 2.184}, {"member": "La", "r²SCAN": 2.05, "LDA": 2.008, "PBE0": 2.049, "ωB97M-V": 2.058, "Hartree–Fock": 2.155, "MP2": 2.075, "CCSD(T)": 2.087}, {"member": "Lu", "r²SCAN": 1.942, "LDA": 1.909, "PBE0": 1.951, "ωB97M-V": 1.964, "Hartree–Fock": 2.045, "MP2": 1.944, "CCSD(T)": 1.97}, {"member": "Hf", "r²SCAN": 1.901, "LDA": 1.87, "PBE0": 1.908, "ωB97M-V": 1.922, "Hartree–Fock": 1.997, "MP2": 1.911, "CCSD(T)": 1.93}, {"member": "Ta", "r²SCAN": 1.861, "LDA": 1.828, "PBE0": 1.864, "ωB97M-V": 1.879, "Hartree–Fock": 1.944, "MP2": 1.866, "CCSD(T)": 1.883}, {"member": "W", "r²SCAN": 1.859, "LDA": 1.811, "PBE0": 1.857, "ωB97M-V": 1.855, "Hartree–Fock": 1.951, "MP2": 1.845, "CCSD(T)": 1.861}, {"member": "Re", "r²SCAN": 1.822, "LDA": 1.783, "PBE0": 1.826, "ωB97M-V": 1.836, "Hartree–Fock": 1.954, "MP2": 1.833, "CCSD(T)": 1.849}, {"member": "Os", "r²SCAN": 1.762, "LDA": 1.727, "PBE0": 1.764, "ωB97M-V": 1.773, "Hartree–Fock": 1.873, "MP2": 1.759, "CCSD(T)": 1.779}, {"member": "Ir", "r²SCAN": 1.717, "LDA": 1.684, "PBE0": 1.719, "ωB97M-V": 1.725, "Hartree–Fock": 1.812, "MP2": 1.706, "CCSD(T)": 1.727}, {"member": "Pt", "r²SCAN": 1.722, "LDA": 1.7, "PBE0": 1.728, "ωB97M-V": 1.733, "Hartree–Fock": 1.787, "MP2": 1.719, "CCSD(T)": 1.732}, {"member": "Au", "r²SCAN": 1.8, "LDA": 1.775, "PBE0": 1.807, "ωB97M-V": 1.813, "Hartree–Fock": 1.873, "MP2": 1.801, "CCSD(T)": 1.814}, {"member": "Hg", "r²SCAN": 1.962, "LDA": 1.935, "PBE0": 1.969, "ωB97M-V": 1.971, "Hartree–Fock": 2.028, "MP2": 1.974, "CCSD(T)": 1.985}, {"member": "Tl", "r²SCAN": 1.98, "LDA": 1.955, "PBE0": 1.986, "ωB97M-V": 1.99, "Hartree–Fock": 2.043, "MP2": 1.992, "CCSD(T)": 2.003}, {"member": "Pb", "r²SCAN": 2.002, "LDA": 1.969, "PBE0": 2.002, "ωB97M-V": 2.004, "Hartree–Fock": 2.073, "MP2": 2.01, "CCSD(T)": 2.019}, {"member": "Bi", "r²SCAN": 2.012, "LDA": 1.971, "PBE0": 2.007, "ωB97M-V": 2.008, "Hartree–Fock": 2.093, "MP2": 2.017, "CCSD(T)": 2.026}], "agreement": {"margin": 0.005, "all methods but Hartree–Fock": {"on_each_member's_sign": {"agree": 68, "disagree": 0}, "on_each_pair's_order": {"agree": 2171, "disagree": 39, "too_close_to_tell": 68}}, "all methods": {"on_each_member's_sign": {"agree": 68, "disagree": 0}, "on_each_pair's_order": {"agree": 2068, "disagree": 135, "too_close_to_tell": 75}}, "LDA against r²SCAN": {"on_each_member's_sign": {"agree": 68, "disagree": 0}, "on_each_pair's_order": {"agree": 2210, "disagree": 5, "too_close_to_tell": 63}, "mean_difference": -0.0322, "mean_absolute_difference_as_percent_of_the_mean_size": 1.8, "mean_absolute_difference_in_changes_between_members_as_percent_of_their_mean_size": 5.0}, "PBE0 against r²SCAN": {"on_each_member's_sign": {"agree": 68, "disagree": 0}, "on_each_pair's_order": {"agree": 2226, "disagree": 2, "too_close_to_tell": 50}, "mean_difference": 0.0024, "mean_absolute_difference_as_percent_of_the_mean_size": 0.3, "mean_absolute_difference_in_changes_between_members_as_percent_of_their_mean_size": 2.9}, "ωB97M-V against r²SCAN": {"on_each_member's_sign": {"agree": 68, "disagree": 0}, "on_each_pair's_order": {"agree": 2213, "disagree": 7, "too_close_to_tell": 58}, "mean_difference": 0.00824, "mean_absolute_difference_as_percent_of_the_mean_size": 0.5, "mean_absolute_difference_in_changes_between_members_as_percent_of_their_mean_size": 4.3}, "MP2 against r²SCAN": {"on_each_member's_sign": {"agree": 68, "disagree": 0}, "on_each_pair's_order": {"agree": 2209, "disagree": 14, "too_close_to_tell": 55}, "mean_difference": 0.00372, "mean_absolute_difference_as_percent_of_the_mean_size": 0.7, "mean_absolute_difference_in_changes_between_members_as_percent_of_their_mean_size": 6.8}, "CCSD(T) against r²SCAN": {"on_each_member's_sign": {"agree": 68, "disagree": 0}, "on_each_pair's_order": {"agree": 2206, "disagree": 12, "too_close_to_tell": 60}, "mean_difference": 0.0167, "mean_absolute_difference_as_percent_of_the_mean_size": 1.0, "mean_absolute_difference_in_changes_between_members_as_percent_of_their_mean_size": 4.9}, "Hartree–Fock against r²SCAN": {"on_each_member's_sign": {"agree": 68, "disagree": 0}, "on_each_pair's_order": {"agree": 2112, "disagree": 99, "too_close_to_tell": 67}, "mean_difference": 0.0841, "mean_absolute_difference_as_percent_of_the_mean_size": 4.7, "mean_absolute_difference_in_changes_between_members_as_percent_of_their_mean_size": 16.9}}}, {"quantity": "the closest approach at 100 eV, in Å", "methods_and_checks": [{"for": ["H", "He", "Li", "Be", "B", "C", "N", "O", "F", "Ne", "Na", "Mg", "Al", "Si", "P", "S", "Cl", "Ar", "Ca", "Sc", "Ti", "V", "Cr", "Mn", "Fe", "Co", "Ni", "Cu", "Zn", "Ga", "Ge", "As", "Se", "Br", "Kr", "Rb", "Sr", "Y", "Zr", "Nb", "Mo", "Ru", "Rh", "Pd", "Ag", "Cd", "In", "Sn", "Sb", "Te", "I", "Xe", "Cs", "La", "Lu", "Hf", "Ta", "W", "Re", "Os", "Ir", "Pt", "Au", "Hg", "Tl", "Pb", "Bi"], "about": "All-electron calculations in PySCF, spin-unrestricted, with scalar relativity (spin-free X2C), Gaussian nuclei, density fitting and no spin–orbit coupling. The basis is Dyall's uncontracted all-electron triple-zeta one, to which we added even-tempered diffuse functions, and d and f functions in its gaps. It has no counterpoise correction. Of the functionals, r²SCAN is the main one, and only ωB97M-V has a term for dispersion. At each distance r²SCAN searched the spins and the numbers of filled σ, π, δ and φ orbitals, in the like double-zeta basis, with real orbitals and the symmetry C2v. It moved one electron at a time, tried the neighbouring distances' configurations and orbitals, and tried opposite spins on the two atoms. The other methods ranked up to twelve of its configurations within 2 eV of its lowest, in that basis. Its own lowest few and each of theirs were then run in the triple-zeta basis, where each method gives its lowest. They all start from r²SCAN's orbitals, so they can miss a state that it puts higher or lacks, as where Hartree–Fock would part the two spins further, or slide into another of the same symmetry. No solution's stability was tested, so one may be a saddle point, and too high. For each free atom, up to eight within 2 eV were run in every method. A d-block atom was also run from every high-spin filling of its s and d orbitals, and of their hybrids. Under about 100 eV, Hartree–Fock then made a like search of its own for the pair, and gives the lower of its two results. MP2 and CCSD(T) weren't run on that search's states. The turning point of a head-on collision with that energy in the centre-of-mass frame, by interpolating each method's energies. MP2 and CCSD(T) freeze the inner shells of heavy pairs. Hartree–Fock has no correlation, so it's also tallied apart. Pairs of noble gases missed our check against 26 curves of 14 pairs, which were fitted to the scattering of fast beams between 1954 and 1974, and mostly come from one review (Leonas, Sov. Phys. Usp. 15, 266 (1973)). At the middles of those curves, from 0.4 to 78 eV, r²SCAN's closest approach is off by a mean 5.4% (the mark was 5%, the signed mean is +3.7% and the worst 13%), CCSD(T)'s by 5.4% and the ZBL formula's by 9.7%. In its changes between pairs, of a mean 0.61 Å, r²SCAN is off by 21% (the mark was a third), with the right sign in 219 of the 222 over 0.1 Å. Other pairs are unchecked."}, {"for": ["Tc"], "about": "All-electron calculations in PySCF, spin-unrestricted, with scalar relativity (spin-free X2C), Gaussian nuclei, density fitting and no spin–orbit coupling. The basis is Dyall's uncontracted all-electron triple-zeta one, to which we added even-tempered diffuse functions, and d and f functions in its gaps. It has no counterpoise correction. Of the functionals, r²SCAN is the main one, and only ωB97M-V has a term for dispersion. At each distance r²SCAN searched the spins and the numbers of filled σ, π, δ and φ orbitals, in the like double-zeta basis, with real orbitals and the symmetry C2v. It moved one electron at a time, tried the neighbouring distances' configurations and orbitals, and tried opposite spins on the two atoms. The other methods ranked up to twelve of its configurations within 2 eV of its lowest, in that basis. Its own lowest few and each of theirs were then run in the triple-zeta basis, where each method gives its lowest. They all start from r²SCAN's orbitals, so they can miss a state that it puts higher or lacks, as where Hartree–Fock would part the two spins further, or slide into another of the same symmetry. No solution's stability was tested, so one may be a saddle point, and too high. For each free atom, up to eight within 2 eV were run in every method. A d-block atom was also run from every high-spin filling of its s and d orbitals, and of their hybrids. Under about 100 eV, Hartree–Fock then made a like search of its own for the pair, and gives the lower of its two results. MP2 and CCSD(T) weren't run on that search's states. Since r²SCAN doesn't keep Tc's d⁵s², every method, with MP2 and CCSD(T), was also run under about 15 eV from the free atoms' Hartree–Fock orbitals, with Tc in that state and any spins opposed, and gives its lowest result. The turning point of a head-on collision with that energy in the centre-of-mass frame, by interpolating each method's energies. MP2 and CCSD(T) freeze the inner shells of heavy pairs. Hartree–Fock has no correlation, so it's also tallied apart. Pairs of noble gases missed our check against 26 curves of 14 pairs, which were fitted to the scattering of fast beams between 1954 and 1974, and mostly come from one review (Leonas, Sov. Phys. Usp. 15, 266 (1973)). At the middles of those curves, from 0.4 to 78 eV, r²SCAN's closest approach is off by a mean 5.4% (the mark was 5%, the signed mean is +3.7% and the worst 13%), CCSD(T)'s by 5.4% and the ZBL formula's by 9.7%. In its changes between pairs, of a mean 0.61 Å, r²SCAN is off by 21% (the mark was a third), with the right sign in 219 of the 222 over 0.1 Å. Other pairs are unchecked."}], "members": [{"member": "H", "r²SCAN": 0.58, "LDA": 0.578, "PBE0": 0.58, "ωB97M-V": 0.58, "Hartree–Fock": 0.585, "MP2": 0.58, "CCSD(T)": 0.58}, {"member": "He", "r²SCAN": 0.72, "LDA": 0.717, "PBE0": 0.72, "ωB97M-V": 0.72, "Hartree–Fock": 0.725, "MP2": 0.721, "CCSD(T)": 0.721}, {"member": "Li", "r²SCAN": 0.801, "LDA": 0.797, "PBE0": 0.801, "ωB97M-V": 0.802, "Hartree–Fock": 0.809, "MP2": 0.802, "CCSD(T)": 0.802}, {"member": "Be", "r²SCAN": 0.861, "LDA": 0.856, "PBE0": 0.862, "ωB97M-V": 0.864, "Hartree–Fock": 0.871, "MP2": 0.864, "CCSD(T)": 0.865}, {"member": "B", "r²SCAN": 0.897, "LDA": 0.891, "PBE0": 0.897, "ωB97M-V": 0.899, "Hartree–Fock": 0.909, "MP2": 0.9, "CCSD(T)": 0.901}, {"member": "C", "r²SCAN": 0.914, "LDA": 0.907, "PBE0": 0.914, "ωB97M-V": 0.916, "Hartree–Fock": 0.927, "MP2": 0.917, "CCSD(T)": 0.918}, {"member": "N", "r²SCAN": 0.923, "LDA": 0.916, "PBE0": 0.922, "ωB97M-V": 0.923, "Hartree–Fock": 0.936, "MP2": 0.924, "CCSD(T)": 0.926}, {"member": "O", "r²SCAN": 0.932, "LDA": 0.926, "PBE0": 0.932, "ωB97M-V": 0.934, "Hartree–Fock": 0.942, "MP2": 0.934, "CCSD(T)": 0.935}, {"member": "F", "r²SCAN": 0.949, "LDA": 0.944, "PBE0": 0.949, "ωB97M-V": 0.95, "Hartree–Fock": 0.958, "MP2": 0.951, "CCSD(T)": 0.951}, {"member": "Ne", "r²SCAN": 0.988, "LDA": 0.983, "PBE0": 0.988, "ωB97M-V": 0.989, "Hartree–Fock": 0.994, "MP2": 0.99, "CCSD(T)": 0.99}, {"member": "Na", "r²SCAN": 1.023, "LDA": 1.016, "PBE0": 1.022, "ωB97M-V": 1.023, "Hartree–Fock": 1.03, "MP2": 1.023, "CCSD(T)": 1.023}, {"member": "Mg", "r²SCAN": 1.063, "LDA": 1.057, "PBE0": 1.064, "ωB97M-V": 1.065, "Hartree–Fock": 1.072, "MP2": 1.065, "CCSD(T)": 1.065}, {"member": "Al", "r²SCAN": 1.095, "LDA": 1.089, "PBE0": 1.095, "ωB97M-V": 1.097, "Hartree–Fock": 1.106, "MP2": 1.097, "CCSD(T)": 1.097}, {"member": "Si", "r²SCAN": 1.118, "LDA": 1.111, "PBE0": 1.118, "ωB97M-V": 1.119, "Hartree–Fock": 1.13, "MP2": 1.123, "CCSD(T)": 1.123}, {"member": "P", "r²SCAN": 1.131, "LDA": 1.123, "PBE0": 1.13, "ωB97M-V": 1.131, "Hartree–Fock": 1.144, "MP2": 1.133, "CCSD(T)": 1.134}, {"member": "S", "r²SCAN": 1.141, "LDA": 1.133, "PBE0": 1.14, "ωB97M-V": 1.142, "Hartree–Fock": 1.154, "MP2": 1.144, "CCSD(T)": 1.145}, {"member": "Cl", "r²SCAN": 1.157, "LDA": 1.149, "PBE0": 1.157, "ωB97M-V": 1.16, "Hartree–Fock": 1.171, "MP2": 1.161, "CCSD(T)": 1.162}, {"member": "Ar", "r²SCAN": 1.186, "LDA": 1.178, "PBE0": 1.186, "ωB97M-V": 1.189, "Hartree–Fock": 1.202, "MP2": 1.19, "CCSD(T)": 1.191}, {"member": "Ca", "r²SCAN": 1.184, "LDA": 1.175, "PBE0": 1.185, "ωB97M-V": 1.189, "Hartree–Fock": 1.206, "MP2": 1.191, "CCSD(T)": 1.193}, {"member": "Sc", "r²SCAN": 1.166, "LDA": 1.158, "PBE0": 1.167, "ωB97M-V": 1.17, "Hartree–Fock": 1.187, "MP2": 1.171, "CCSD(T)": 1.174}, {"member": "Ti", "r²SCAN": 1.151, "LDA": 1.142, "PBE0": 1.152, "ωB97M-V": 1.155, "Hartree–Fock": 1.172, "MP2": 1.154, "CCSD(T)": 1.158}, {"member": "V", "r²SCAN": 1.138, "LDA": 1.129, "PBE0": 1.139, "ωB97M-V": 1.141, "Hartree–Fock": 1.16, "MP2": 1.138, "CCSD(T)": 1.143}, {"member": "Cr", "r²SCAN": 1.128, "LDA": 1.118, "PBE0": 1.129, "ωB97M-V": 1.129, "Hartree–Fock": 1.15, "MP2": 1.128, "CCSD(T)": 1.132}, {"member": "Mn", "r²SCAN": 1.112, "LDA": 1.102, "PBE0": 1.115, "ωB97M-V": 1.116, "Hartree–Fock": 1.141, "MP2": 1.112, "CCSD(T)": 1.119}, {"member": "Fe", "r²SCAN": 1.096, "LDA": 1.087, "PBE0": 1.098, "ωB97M-V": 1.1, "Hartree–Fock": 1.122, "MP2": 1.095, "CCSD(T)": 1.102}, {"member": "Co", "r²SCAN": 1.085, "LDA": 1.078, "PBE0": 1.087, "ωB97M-V": 1.089, "Hartree–Fock": 1.108, "MP2": 1.083, "CCSD(T)": 1.09}, {"member": "Ni", "r²SCAN": 1.087, "LDA": 1.081, "PBE0": 1.089, "ωB97M-V": 1.09, "Hartree–Fock": 1.103, "MP2": 1.089, "CCSD(T)": 1.092}, {"member": "Cu", "r²SCAN": 1.103, "LDA": 1.098, "PBE0": 1.105, "ωB97M-V": 1.106, "Hartree–Fock": 1.113, "MP2": 1.105, "CCSD(T)": 1.105}, {"member": "Zn", "r²SCAN": 1.133, "LDA": 1.129, "PBE0": 1.135, "ωB97M-V": 1.136, "Hartree–Fock": 1.143, "MP2": 1.136, "CCSD(T)": 1.137}, {"member": "Ga", "r²SCAN": 1.157, "LDA": 1.152, "PBE0": 1.158, "ωB97M-V": 1.16, "Hartree–Fock": 1.168, "MP2": 1.16, "CCSD(T)": 1.161}, {"member": "Ge", "r²SCAN": 1.18, "LDA": 1.173, "PBE0": 1.181, "ωB97M-V": 1.182, "Hartree–Fock": 1.192, "MP2": 1.18, "CCSD(T)": 1.182}, {"member": "As", "r²SCAN": 1.199, "LDA": 1.191, "PBE0": 1.199, "ωB97M-V": 1.2, "Hartree–Fock": 1.212, "MP2": 1.199, "CCSD(T)": 1.201}, {"member": "Se", "r²SCAN": 1.219, "LDA": 1.211, "PBE0": 1.219, "ωB97M-V": 1.221, "Hartree–Fock": 1.231, "MP2": 1.219, "CCSD(T)": 1.221}, {"member": "Br", "r²SCAN": 1.244, "LDA": 1.236, "PBE0": 1.244, "ωB97M-V": 1.246, "Hartree–Fock": 1.257, "MP2": 1.245, "CCSD(T)": 1.247}, {"member": "Kr", "r²SCAN": 1.279, "LDA": 1.27, "PBE0": 1.278, "ωB97M-V": 1.282, "Hartree–Fock": 1.293, "MP2": 1.286, "CCSD(T)": 1.287}, {"member": "Rb", "r²SCAN": 1.292, "LDA": 1.282, "PBE0": 1.292, "ωB97M-V": 1.294, "Hartree–Fock": 1.31, "MP2": 1.299, "CCSD(T)": 1.3}, {"member": "Sr", "r²SCAN": 1.295, "LDA": 1.286, "PBE0": 1.295, "ωB97M-V": 1.299, "Hartree–Fock": 1.315, "MP2": 1.3, "CCSD(T)": 1.303}, {"member": "Y", "r²SCAN": 1.286, "LDA": 1.277, "PBE0": 1.286, "ωB97M-V": 1.29, "Hartree–Fock": 1.305, "MP2": 1.289, "CCSD(T)": 1.294}, {"member": "Zr", "r²SCAN": 1.276, "LDA": 1.265, "PBE0": 1.275, "ωB97M-V": 1.278, "Hartree–Fock": 1.294, "MP2": 1.277, "CCSD(T)": 1.282}, {"member": "Nb", "r²SCAN": 1.264, "LDA": 1.255, "PBE0": 1.265, "ωB97M-V": 1.266, "Hartree–Fock": 1.285, "MP2": 1.265, "CCSD(T)": 1.269}, {"member": "Mo", "r²SCAN": 1.256, "LDA": 1.246, "PBE0": 1.256, "ωB97M-V": 1.257, "Hartree–Fock": 1.278, "MP2": 1.256, "CCSD(T)": 1.26}, {"member": "Tc", "r²SCAN": 1.24, "LDA": 1.23, "PBE0": 1.24, "ωB97M-V": 1.241, "Hartree–Fock": 1.262, "MP2": 1.24, "CCSD(T)": 1.245}, {"member": "Ru", "r²SCAN": 1.226, "LDA": 1.217, "PBE0": 1.226, "ωB97M-V": 1.227, "Hartree–Fock": 1.245, "MP2": 1.225, "CCSD(T)": 1.23}, {"member": "Rh", "r²SCAN": 1.215, "LDA": 1.208, "PBE0": 1.216, "ωB97M-V": 1.217, "Hartree–Fock": 1.231, "MP2": 1.214, "CCSD(T)": 1.218}, {"member": "Pd", "r²SCAN": 1.22, "LDA": 1.215, "PBE0": 1.221, "ωB97M-V": 1.223, "Hartree–Fock": 1.231, "MP2": 1.223, "CCSD(T)": 1.225}, {"member": "Ag", "r²SCAN": 1.236, "LDA": 1.23, "PBE0": 1.237, "ωB97M-V": 1.238, "Hartree–Fock": 1.247, "MP2": 1.238, "CCSD(T)": 1.24}, {"member": "Cd", "r²SCAN": 1.259, "LDA": 1.253, "PBE0": 1.26, "ωB97M-V": 1.261, "Hartree–Fock": 1.27, "MP2": 1.262, "CCSD(T)": 1.264}, {"member": "In", "r²SCAN": 1.275, "LDA": 1.269, "PBE0": 1.276, "ωB97M-V": 1.277, "Hartree–Fock": 1.287, "MP2": 1.278, "CCSD(T)": 1.28}, {"member": "Sn", "r²SCAN": 1.294, "LDA": 1.286, "PBE0": 1.294, "ωB97M-V": 1.295, "Hartree–Fock": 1.306, "MP2": 1.296, "CCSD(T)": 1.298}, {"member": "Sb", "r²SCAN": 1.311, "LDA": 1.302, "PBE0": 1.31, "ωB97M-V": 1.312, "Hartree–Fock": 1.324, "MP2": 1.313, "CCSD(T)": 1.315}, {"member": "Te", "r²SCAN": 1.33, "LDA": 1.321, "PBE0": 1.329, "ωB97M-V": 1.331, "Hartree–Fock": 1.343, "MP2": 1.33, "CCSD(T)": 1.333}, {"member": "I", "r²SCAN": 1.354, "LDA": 1.344, "PBE0": 1.352, "ωB97M-V": 1.355, "Hartree–Fock": 1.368, "MP2": 1.354, "CCSD(T)": 1.357}, {"member": "Xe", "r²SCAN": 1.384, "LDA": 1.375, "PBE0": 1.384, "ωB97M-V": 1.387, "Hartree–Fock": 1.401, "MP2": 1.393, "CCSD(T)": 1.394}, {"member": "Cs", "r²SCAN": 1.392, "LDA": 1.382, "PBE0": 1.392, "ωB97M-V": 1.396, "Hartree–Fock": 1.414, "MP2": 1.403, "CCSD(T)": 1.404}, {"member": "La", "r²SCAN": 1.366, "LDA": 1.355, "PBE0": 1.369, "ωB97M-V": 1.371, "Hartree–Fock": 1.397, "MP2": 1.383, "CCSD(T)": 1.386}, {"member": "Lu", "r²SCAN": 1.28, "LDA": 1.272, "PBE0": 1.283, "ωB97M-V": 1.286, "Hartree–Fock": 1.302, "MP2": 1.281, "CCSD(T)": 1.288}, {"member": "Hf", "r²SCAN": 1.285, "LDA": 1.276, "PBE0": 1.287, "ωB97M-V": 1.29, "Hartree–Fock": 1.304, "MP2": 1.287, "CCSD(T)": 1.293}, {"member": "Ta", "r²SCAN": 1.284, "LDA": 1.276, "PBE0": 1.286, "ωB97M-V": 1.289, "Hartree–Fock": 1.304, "MP2": 1.286, "CCSD(T)": 1.292}, {"member": "W", "r²SCAN": 1.284, "LDA": 1.274, "PBE0": 1.285, "ωB97M-V": 1.286, "Hartree–Fock": 1.305, "MP2": 1.285, "CCSD(T)": 1.289}, {"member": "Re", "r²SCAN": 1.278, "LDA": 1.27, "PBE0": 1.279, "ωB97M-V": 1.282, "Hartree–Fock": 1.3, "MP2": 1.284, "CCSD(T)": 1.287}, {"member": "Os", "r²SCAN": 1.27, "LDA": 1.262, "PBE0": 1.27, "ωB97M-V": 1.272, "Hartree–Fock": 1.288, "MP2": 1.273, "CCSD(T)": 1.276}, {"member": "Ir", "r²SCAN": 1.263, "LDA": 1.255, "PBE0": 1.263, "ωB97M-V": 1.264, "Hartree–Fock": 1.278, "MP2": 1.264, "CCSD(T)": 1.268}, {"member": "Pt", "r²SCAN": 1.268, "LDA": 1.262, "PBE0": 1.269, "ωB97M-V": 1.27, "Hartree–Fock": 1.28, "MP2": 1.27, "CCSD(T)": 1.273}, {"member": "Au", "r²SCAN": 1.285, "LDA": 1.278, "PBE0": 1.285, "ωB97M-V": 1.286, "Hartree–Fock": 1.296, "MP2": 1.287, "CCSD(T)": 1.289}, {"member": "Hg", "r²SCAN": 1.31, "LDA": 1.304, "PBE0": 1.31, "ωB97M-V": 1.311, "Hartree–Fock": 1.32, "MP2": 1.314, "CCSD(T)": 1.315}, {"member": "Tl", "r²SCAN": 1.325, "LDA": 1.318, "PBE0": 1.325, "ωB97M-V": 1.327, "Hartree–Fock": 1.336, "MP2": 1.329, "CCSD(T)": 1.33}, {"member": "Pb", "r²SCAN": 1.343, "LDA": 1.335, "PBE0": 1.342, "ωB97M-V": 1.344, "Hartree–Fock": 1.355, "MP2": 1.345, "CCSD(T)": 1.347}, {"member": "Bi", "r²SCAN": 1.36, "LDA": 1.35, "PBE0": 1.358, "ωB97M-V": 1.36, "Hartree–Fock": 1.373, "MP2": 1.362, "CCSD(T)": 1.364}], "agreement": {"margin": 0.005, "all methods but Hartree–Fock": {"on_each_member's_sign": {"agree": 68, "disagree": 0}, "on_each_pair's_order": {"agree": 2192, "disagree": 0, "too_close_to_tell": 86}}, "all methods": {"on_each_member's_sign": {"agree": 68, "disagree": 0}, "on_each_pair's_order": {"agree": 2174, "disagree": 6, "too_close_to_tell": 98}}, "LDA against r²SCAN": {"on_each_member's_sign": {"agree": 68, "disagree": 0}, "on_each_pair's_order": {"agree": 2212, "disagree": 0, "too_close_to_tell": 66}, "mean_difference": -0.00757, "mean_absolute_difference_as_percent_of_the_mean_size": 0.6, "mean_absolute_difference_in_changes_between_members_as_percent_of_their_mean_size": 1.3}, "PBE0 against r²SCAN": {"on_each_member's_sign": {"agree": 68, "disagree": 0}, "on_each_pair's_order": {"agree": 2215, "disagree": 0, "too_close_to_tell": 63}, "mean_difference": 0.000412, "mean_absolute_difference_as_percent_of_the_mean_size": 0.1, "mean_absolute_difference_in_changes_between_members_as_percent_of_their_mean_size": 0.7}, "ωB97M-V against r²SCAN": {"on_each_member's_sign": {"agree": 68, "disagree": 0}, "on_each_pair's_order": {"agree": 2210, "disagree": 0, "too_close_to_tell": 68}, "mean_difference": 0.00222, "mean_absolute_difference_as_percent_of_the_mean_size": 0.2, "mean_absolute_difference_in_changes_between_members_as_percent_of_their_mean_size": 0.9}, "MP2 against r²SCAN": {"on_each_member's_sign": {"agree": 68, "disagree": 0}, "on_each_pair's_order": {"agree": 2212, "disagree": 0, "too_close_to_tell": 66}, "mean_difference": 0.00249, "mean_absolute_difference_as_percent_of_the_mean_size": 0.2, "mean_absolute_difference_in_changes_between_members_as_percent_of_their_mean_size": 1.7}, "CCSD(T) against r²SCAN": {"on_each_member's_sign": {"agree": 68, "disagree": 0}, "on_each_pair's_order": {"agree": 2212, "disagree": 0, "too_close_to_tell": 66}, "mean_difference": 0.00493, "mean_absolute_difference_as_percent_of_the_mean_size": 0.4, "mean_absolute_difference_in_changes_between_members_as_percent_of_their_mean_size": 1.8}, "Hartree–Fock against r²SCAN": {"on_each_member's_sign": {"agree": 68, "disagree": 0}, "on_each_pair's_order": {"agree": 2189, "disagree": 2, "too_close_to_tell": 87}, "mean_difference": 0.0152, "mean_absolute_difference_as_percent_of_the_mean_size": 1.3, "mean_absolute_difference_in_changes_between_members_as_percent_of_their_mean_size": 3.7}}}, {"quantity": "the closest approach at 100 eV less the ZBL formula's, in % of that", "methods_and_checks": [{"for": ["H", "He", "Li", "Be", "B", "C", "N", "O", "F", "Ne", "Na", "Mg", "Al", "Si", "P", "S", "Cl", "Ar", "Ca", "Sc", "Ti", "V", "Cr", "Mn", "Fe", "Co", "Ni", "Cu", "Zn", "Ga", "Ge", "As", "Se", "Br", "Kr", "Rb", "Sr", "Y", "Zr", "Nb", "Mo", "Ru", "Rh", "Pd", "Ag", "Cd", "In", "Sn", "Sb", "Te", "I", "Xe", "Cs", "La", "Lu", "Hf", "Ta", "W", "Re", "Os", "Ir", "Pt", "Au", "Hg", "Tl", "Pb", "Bi"], "about": "All-electron calculations in PySCF, spin-unrestricted, with scalar relativity (spin-free X2C), Gaussian nuclei, density fitting and no spin–orbit coupling. The basis is Dyall's uncontracted all-electron triple-zeta one, to which we added even-tempered diffuse functions, and d and f functions in its gaps. It has no counterpoise correction. Of the functionals, r²SCAN is the main one, and only ωB97M-V has a term for dispersion. At each distance r²SCAN searched the spins and the numbers of filled σ, π, δ and φ orbitals, in the like double-zeta basis, with real orbitals and the symmetry C2v. It moved one electron at a time, tried the neighbouring distances' configurations and orbitals, and tried opposite spins on the two atoms. The other methods ranked up to twelve of its configurations within 2 eV of its lowest, in that basis. Its own lowest few and each of theirs were then run in the triple-zeta basis, where each method gives its lowest. They all start from r²SCAN's orbitals, so they can miss a state that it puts higher or lacks, as where Hartree–Fock would part the two spins further, or slide into another of the same symmetry. No solution's stability was tested, so one may be a saddle point, and too high. For each free atom, up to eight within 2 eV were run in every method. A d-block atom was also run from every high-spin filling of its s and d orbitals, and of their hybrids. Under about 100 eV, Hartree–Fock then made a like search of its own for the pair, and gives the lower of its two results. MP2 and CCSD(T) weren't run on that search's states. The turning point of a head-on collision with that energy in the centre-of-mass frame, by interpolating each method's energies. MP2 and CCSD(T) freeze the inner shells of heavy pairs. Hartree–Fock has no correlation, so it's also tallied apart. Pairs of noble gases missed our check against 26 curves of 14 pairs, which were fitted to the scattering of fast beams between 1954 and 1974, and mostly come from one review (Leonas, Sov. Phys. Usp. 15, 266 (1973)). At the middles of those curves, from 0.4 to 78 eV, r²SCAN's closest approach is off by a mean 5.4% (the mark was 5%, the signed mean is +3.7% and the worst 13%), CCSD(T)'s by 5.4% and the ZBL formula's by 9.7%. In its changes between pairs, of a mean 0.61 Å, r²SCAN is off by 21% (the mark was a third), with the right sign in 219 of the 222 over 0.1 Å. Other pairs are unchecked."}, {"for": ["Tc"], "about": "All-electron calculations in PySCF, spin-unrestricted, with scalar relativity (spin-free X2C), Gaussian nuclei, density fitting and no spin–orbit coupling. The basis is Dyall's uncontracted all-electron triple-zeta one, to which we added even-tempered diffuse functions, and d and f functions in its gaps. It has no counterpoise correction. Of the functionals, r²SCAN is the main one, and only ωB97M-V has a term for dispersion. At each distance r²SCAN searched the spins and the numbers of filled σ, π, δ and φ orbitals, in the like double-zeta basis, with real orbitals and the symmetry C2v. It moved one electron at a time, tried the neighbouring distances' configurations and orbitals, and tried opposite spins on the two atoms. The other methods ranked up to twelve of its configurations within 2 eV of its lowest, in that basis. Its own lowest few and each of theirs were then run in the triple-zeta basis, where each method gives its lowest. They all start from r²SCAN's orbitals, so they can miss a state that it puts higher or lacks, as where Hartree–Fock would part the two spins further, or slide into another of the same symmetry. No solution's stability was tested, so one may be a saddle point, and too high. For each free atom, up to eight within 2 eV were run in every method. A d-block atom was also run from every high-spin filling of its s and d orbitals, and of their hybrids. Under about 100 eV, Hartree–Fock then made a like search of its own for the pair, and gives the lower of its two results. MP2 and CCSD(T) weren't run on that search's states. Since r²SCAN doesn't keep Tc's d⁵s², every method, with MP2 and CCSD(T), was also run under about 15 eV from the free atoms' Hartree–Fock orbitals, with Tc in that state and any spins opposed, and gives its lowest result. The turning point of a head-on collision with that energy in the centre-of-mass frame, by interpolating each method's energies. MP2 and CCSD(T) freeze the inner shells of heavy pairs. Hartree–Fock has no correlation, so it's also tallied apart. Pairs of noble gases missed our check against 26 curves of 14 pairs, which were fitted to the scattering of fast beams between 1954 and 1974, and mostly come from one review (Leonas, Sov. Phys. Usp. 15, 266 (1973)). At the middles of those curves, from 0.4 to 78 eV, r²SCAN's closest approach is off by a mean 5.4% (the mark was 5%, the signed mean is +3.7% and the worst 13%), CCSD(T)'s by 5.4% and the ZBL formula's by 9.7%. In its changes between pairs, of a mean 0.61 Å, r²SCAN is off by 21% (the mark was a third), with the right sign in 219 of the 222 over 0.1 Å. Other pairs are unchecked."}], "members": [{"member": "H", "r²SCAN": 2.3, "LDA": 1.8, "PBE0": 2.2, "ωB97M-V": 2.2, "Hartree–Fock": 3.0, "MP2": 2.2, "CCSD(T)": 2.2}, {"member": "He", "r²SCAN": 4.1, "LDA": 3.6, "PBE0": 4.0, "ωB97M-V": 4.1, "Hartree–Fock": 4.9, "MP2": 4.2, "CCSD(T)": 4.2}, {"member": "Li", "r²SCAN": 4.4, "LDA": 3.8, "PBE0": 4.4, "ωB97M-V": 4.5, "Hartree–Fock": 5.4, "MP2": 4.6, "CCSD(T)": 4.5}, {"member": "Be", "r²SCAN": 4.8, "LDA": 4.2, "PBE0": 4.9, "ωB97M-V": 5.2, "Hartree–Fock": 6.0, "MP2": 5.2, "CCSD(T)": 5.3}, {"member": "B", "r²SCAN": 3.9, "LDA": 3.2, "PBE0": 4.0, "ωB97M-V": 4.1, "Hartree–Fock": 5.3, "MP2": 4.3, "CCSD(T)": 4.4}, {"member": "C", "r²SCAN": 1.9, "LDA": 1.1, "PBE0": 1.9, "ωB97M-V": 2.1, "Hartree–Fock": 3.3, "MP2": 2.2, "CCSD(T)": 2.3}, {"member": "N", "r²SCAN": -0.4, "LDA": -1.1, "PBE0": -0.4, "ωB97M-V": -0.3, "Hartree–Fock": 1.1, "MP2": -0.2, "CCSD(T)": 0.0}, {"member": "O", "r²SCAN": -1.9, "LDA": -2.5, "PBE0": -1.9, "ωB97M-V": -1.8, "Hartree–Fock": -0.9, "MP2": -1.7, "CCSD(T)": -1.6}, {"member": "F", "r²SCAN": -2.3, "LDA": -2.9, "PBE0": -2.4, "ωB97M-V": -2.3, "Hartree–Fock": -1.5, "MP2": -2.2, "CCSD(T)": -2.1}, {"member": "Ne", "r²SCAN": -0.3, "LDA": -0.8, "PBE0": -0.3, "ωB97M-V": -0.2, "Hartree–Fock": 0.3, "MP2": -0.1, "CCSD(T)": -0.1}, {"member": "Na", "r²SCAN": 1.4, "LDA": 0.8, "PBE0": 1.4, "ωB97M-V": 1.4, "Hartree–Fock": 2.2, "MP2": 1.4, "CCSD(T)": 1.4}, {"member": "Mg", "r²SCAN": 3.8, "LDA": 3.2, "PBE0": 3.9, "ωB97M-V": 4.0, "Hartree–Fock": 4.6, "MP2": 4.0, "CCSD(T)": 4.0}, {"member": "Al", "r²SCAN": 5.5, "LDA": 4.9, "PBE0": 5.5, "ωB97M-V": 5.7, "Hartree–Fock": 6.5, "MP2": 5.6, "CCSD(T)": 5.7}, {"member": "Si", "r²SCAN": 6.3, "LDA": 5.7, "PBE0": 6.3, "ωB97M-V": 6.4, "Hartree–Fock": 7.5, "MP2": 6.8, "CCSD(T)": 6.8}, {"member": "P", "r²SCAN": 6.3, "LDA": 5.6, "PBE0": 6.2, "ωB97M-V": 6.3, "Hartree–Fock": 7.6, "MP2": 6.6, "CCSD(T)": 6.7}, {"member": "S", "r²SCAN": 6.1, "LDA": 5.4, "PBE0": 6.1, "ωB97M-V": 6.2, "Hartree–Fock": 7.4, "MP2": 6.4, "CCSD(T)": 6.5}, {"member": "Cl", "r²SCAN": 6.6, "LDA": 5.9, "PBE0": 6.6, "ωB97M-V": 6.9, "Hartree–Fock": 7.9, "MP2": 7.0, "CCSD(T)": 7.1}, {"member": "Ar", "r²SCAN": 8.3, "LDA": 7.5, "PBE0": 8.3, "ωB97M-V": 8.6, "Hartree–Fock": 9.7, "MP2": 8.7, "CCSD(T)": 8.8}, {"member": "Ca", "r²SCAN": 6.3, "LDA": 5.6, "PBE0": 6.5, "ωB97M-V": 6.8, "Hartree–Fock": 8.3, "MP2": 7.0, "CCSD(T)": 7.2}, {"member": "Sc", "r²SCAN": 4.0, "LDA": 3.2, "PBE0": 4.1, "ωB97M-V": 4.3, "Hartree–Fock": 5.8, "MP2": 4.4, "CCSD(T)": 4.7}, {"member": "Ti", "r²SCAN": 2.0, "LDA": 1.1, "PBE0": 2.0, "ωB97M-V": 2.3, "Hartree–Fock": 3.8, "MP2": 2.2, "CCSD(T)": 2.5}, {"member": "V", "r²SCAN": 0.1, "LDA": -0.7, "PBE0": 0.2, "ωB97M-V": 0.4, "Hartree–Fock": 2.1, "MP2": 0.1, "CCSD(T)": 0.6}, {"member": "Cr", "r²SCAN": -1.4, "LDA": -2.2, "PBE0": -1.3, "ωB97M-V": -1.3, "Hartree–Fock": 0.5, "MP2": -1.4, "CCSD(T)": -1.0}, {"member": "Mn", "r²SCAN": -3.3, "LDA": -4.2, "PBE0": -3.1, "ωB97M-V": -3.0, "Hartree–Fock": -0.9, "MP2": -3.3, "CCSD(T)": -2.7}, {"member": "Fe", "r²SCAN": -5.3, "LDA": -6.0, "PBE0": -5.1, "ωB97M-V": -4.9, "Hartree–Fock": -3.0, "MP2": -5.4, "CCSD(T)": -4.8}, {"member": "Co", "r²SCAN": -6.7, "LDA": -7.4, "PBE0": -6.5, "ωB97M-V": -6.4, "Hartree–Fock": -4.7, "MP2": -6.9, "CCSD(T)": -6.3}, {"member": "Ni", "r²SCAN": -7.0, "LDA": -7.5, "PBE0": -6.9, "ωB97M-V": -6.7, "Hartree–Fock": -5.6, "MP2": -6.9, "CCSD(T)": -6.6}, {"member": "Cu", "r²SCAN": -6.1, "LDA": -6.5, "PBE0": -6.0, "ωB97M-V": -5.9, "Hartree–Fock": -5.3, "MP2": -6.0, "CCSD(T)": -5.9}, {"member": "Zn", "r²SCAN": -4.0, "LDA": -4.4, "PBE0": -3.9, "ωB97M-V": -3.8, "Hartree–Fock": -3.2, "MP2": -3.7, "CCSD(T)": -3.6}, {"member": "Ga", "r²SCAN": -2.4, "LDA": -2.9, "PBE0": -2.3, "ωB97M-V": -2.2, "Hartree–Fock": -1.5, "MP2": -2.2, "CCSD(T)": -2.0}, {"member": "Ge", "r²SCAN": -0.9, "LDA": -1.5, "PBE0": -0.9, "ωB97M-V": -0.7, "Hartree–Fock": 0.1, "MP2": -0.9, "CCSD(T)": -0.7}, {"member": "As", "r²SCAN": 0.2, "LDA": -0.4, "PBE0": 0.3, "ωB97M-V": 0.4, "Hartree–Fock": 1.3, "MP2": 0.2, "CCSD(T)": 0.4}, {"member": "Se", "r²SCAN": 1.5, "LDA": 0.9, "PBE0": 1.5, "ωB97M-V": 1.7, "Hartree–Fock": 2.5, "MP2": 1.5, "CCSD(T)": 1.7}, {"member": "Br", "r²SCAN": 3.2, "LDA": 2.6, "PBE0": 3.2, "ωB97M-V": 3.4, "Hartree–Fock": 4.3, "MP2": 3.3, "CCSD(T)": 3.5}, {"member": "Kr", "r²SCAN": 5.7, "LDA": 5.0, "PBE0": 5.7, "ωB97M-V": 6.0, "Hartree–Fock": 6.9, "MP2": 6.3, "CCSD(T)": 6.4}, {"member": "Rb", "r²SCAN": 6.4, "LDA": 5.6, "PBE0": 6.4, "ωB97M-V": 6.6, "Hartree–Fock": 7.9, "MP2": 7.0, "CCSD(T)": 7.1}, {"member": "Sr", "r²SCAN": 6.3, "LDA": 5.5, "PBE0": 6.3, "ωB97M-V": 6.6, "Hartree–Fock": 7.9, "MP2": 6.7, "CCSD(T)": 7.0}, {"member": "Y", "r²SCAN": 5.2, "LDA": 4.5, "PBE0": 5.3, "ωB97M-V": 5.5, "Hartree–Fock": 6.8, "MP2": 5.5, "CCSD(T)": 5.8}, {"member": "Zr", "r²SCAN": 4.0, "LDA": 3.2, "PBE0": 4.0, "ωB97M-V": 4.2, "Hartree–Fock": 5.5, "MP2": 4.2, "CCSD(T)": 4.5}, {"member": "Nb", "r²SCAN": 2.8, "LDA": 2.0, "PBE0": 2.8, "ωB97M-V": 3.0, "Hartree–Fock": 4.5, "MP2": 2.9, "CCSD(T)": 3.2}, {"member": "Mo", "r²SCAN": 1.8, "LDA": 1.0, "PBE0": 1.8, "ωB97M-V": 1.9, "Hartree–Fock": 3.6, "MP2": 1.8, "CCSD(T)": 2.2}, {"member": "Tc", "r²SCAN": 0.2, "LDA": -0.5, "PBE0": 0.2, "ωB97M-V": 0.3, "Hartree–Fock": 2.0, "MP2": 0.2, "CCSD(T)": 0.6}, {"member": "Ru", "r²SCAN": -1.2, "LDA": -1.9, "PBE0": -1.2, "ωB97M-V": -1.1, "Hartree–Fock": 0.3, "MP2": -1.3, "CCSD(T)": -0.9}, {"member": "Rh", "r²SCAN": -2.3, "LDA": -2.9, "PBE0": -2.3, "ωB97M-V": -2.2, "Hartree–Fock": -1.0, "MP2": -2.4, "CCSD(T)": -2.1}, {"member": "Pd", "r²SCAN": -2.2, "LDA": -2.6, "PBE0": -2.1, "ωB97M-V": -1.9, "Hartree–Fock": -1.3, "MP2": -1.9, "CCSD(T)": -1.8}, {"member": "Ag", "r²SCAN": -1.2, "LDA": -1.7, "PBE0": -1.1, "ωB97M-V": -1.1, "Hartree–Fock": -0.3, "MP2": -1.0, "CCSD(T)": -0.9}, {"member": "Cd", "r²SCAN": 0.4, "LDA": -0.1, "PBE0": 0.5, "ωB97M-V": 0.6, "Hartree–Fock": 1.3, "MP2": 0.7, "CCSD(T)": 0.8}, {"member": "In", "r²SCAN": 1.5, "LDA": 0.9, "PBE0": 1.5, "ωB97M-V": 1.6, "Hartree–Fock": 2.4, "MP2": 1.7, "CCSD(T)": 1.8}, {"member": "Sn", "r²SCAN": 2.7, "LDA": 2.1, "PBE0": 2.7, "ωB97M-V": 2.8, "Hartree–Fock": 3.7, "MP2": 2.9, "CCSD(T)": 3.0}, {"member": "Sb", "r²SCAN": 3.8, "LDA": 3.1, "PBE0": 3.7, "ωB97M-V": 3.9, "Hartree–Fock": 4.9, "MP2": 4.0, "CCSD(T)": 4.1}, {"member": "Te", "r²SCAN": 5.1, "LDA": 4.4, "PBE0": 5.0, "ωB97M-V": 5.2, "Hartree–Fock": 6.1, "MP2": 5.0, "CCSD(T)": 5.3}, {"member": "I", "r²SCAN": 6.7, "LDA": 5.9, "PBE0": 6.6, "ωB97M-V": 6.8, "Hartree–Fock": 7.8, "MP2": 6.7, "CCSD(T)": 7.0}, {"member": "Xe", "r²SCAN": 8.9, "LDA": 8.1, "PBE0": 8.8, "ωB97M-V": 9.1, "Hartree–Fock": 10.1, "MP2": 9.5, "CCSD(T)": 9.6}, {"member": "Cs", "r²SCAN": 9.3, "LDA": 8.4, "PBE0": 9.2, "ωB97M-V": 9.5, "Hartree–Fock": 10.9, "MP2": 10.1, "CCSD(T)": 10.2}, {"member": "La", "r²SCAN": 6.8, "LDA": 5.9, "PBE0": 7.0, "ωB97M-V": 7.2, "Hartree–Fock": 9.2, "MP2": 8.1, "CCSD(T)": 8.3}, {"member": "Lu", "r²SCAN": -2.4, "LDA": -3.0, "PBE0": -2.2, "ωB97M-V": -1.9, "Hartree–Fock": -0.7, "MP2": -2.3, "CCSD(T)": -1.8}, {"member": "Hf", "r²SCAN": -2.1, "LDA": -2.8, "PBE0": -2.0, "ωB97M-V": -1.8, "Hartree–Fock": -0.7, "MP2": -2.0, "CCSD(T)": -1.6}, {"member": "Ta", "r²SCAN": -2.3, "LDA": -3.0, "PBE0": -2.2, "ωB97M-V": -2.0, "Hartree–Fock": -0.8, "MP2": -2.2, "CCSD(T)": -1.8}, {"member": "W", "r²SCAN": -2.5, "LDA": -3.2, "PBE0": -2.4, "ωB97M-V": -2.4, "Hartree–Fock": -0.9, "MP2": -2.4, "CCSD(T)": -2.1}, {"member": "Re", "r²SCAN": -3.1, "LDA": -3.7, "PBE0": -3.0, "ωB97M-V": -2.8, "Hartree–Fock": -1.5, "MP2": -2.7, "CCSD(T)": -2.4}, {"member": "Os", "r²SCAN": -3.9, "LDA": -4.5, "PBE0": -3.8, "ωB97M-V": -3.7, "Hartree–Fock": -2.5, "MP2": -3.6, "CCSD(T)": -3.4}, {"member": "Ir", "r²SCAN": -4.5, "LDA": -5.1, "PBE0": -4.5, "ωB97M-V": -4.4, "Hartree–Fock": -3.3, "MP2": -4.4, "CCSD(T)": -4.2}, {"member": "Pt", "r²SCAN": -4.2, "LDA": -4.7, "PBE0": -4.2, "ωB97M-V": -4.1, "Hartree–Fock": -3.3, "MP2": -4.1, "CCSD(T)": -3.9}, {"member": "Au", "r²SCAN": -3.1, "LDA": -3.6, "PBE0": -3.1, "ωB97M-V": -3.0, "Hartree–Fock": -2.3, "MP2": -2.9, "CCSD(T)": -2.8}, {"member": "Hg", "r²SCAN": -1.3, "LDA": -1.8, "PBE0": -1.3, "ωB97M-V": -1.2, "Hartree–Fock": -0.6, "MP2": -1.1, "CCSD(T)": -1.0}, {"member": "Tl", "r²SCAN": -0.3, "LDA": -0.8, "PBE0": -0.3, "ωB97M-V": -0.2, "Hartree–Fock": 0.5, "MP2": -0.1, "CCSD(T)": 0.0}, {"member": "Pb", "r²SCAN": 0.9, "LDA": 0.3, "PBE0": 0.8, "ωB97M-V": 0.9, "Hartree–Fock": 1.8, "MP2": 1.1, "CCSD(T)": 1.2}, {"member": "Bi", "r²SCAN": 2.0, "LDA": 1.3, "PBE0": 1.9, "ωB97M-V": 2.0, "Hartree–Fock": 3.0, "MP2": 2.2, "CCSD(T)": 2.3}], "agreement": {"margin": 0.5, "all methods but Hartree–Fock": {"on_each_member's_sign": {"agree": 60, "disagree": 1, "too_close_to_tell": 7}, "on_each_pair's_order": {"agree": 2068, "disagree": 0, "too_close_to_tell": 210}}, "all methods": {"on_each_member's_sign": {"agree": 56, "disagree": 2, "too_close_to_tell": 10}, "on_each_pair's_order": {"agree": 2022, "disagree": 8, "too_close_to_tell": 248}}, "LDA against r²SCAN": {"on_each_member's_sign": {"agree": 60, "disagree": 0, "too_close_to_tell": 8}, "on_each_pair's_order": {"agree": 2099, "disagree": 0, "too_close_to_tell": 179}, "mean_difference": -0.654, "mean_absolute_difference_as_percent_of_the_mean_size": 18.4, "mean_absolute_difference_in_changes_between_members_as_percent_of_their_mean_size": 3.0}, "PBE0 against r²SCAN": {"on_each_member's_sign": {"agree": 61, "disagree": 0, "too_close_to_tell": 7}, "on_each_pair's_order": {"agree": 2104, "disagree": 0, "too_close_to_tell": 174}, "mean_difference": 0.0309, "mean_absolute_difference_as_percent_of_the_mean_size": 1.8, "mean_absolute_difference_in_changes_between_members_as_percent_of_their_mean_size": 1.9}, "ωB97M-V against r²SCAN": {"on_each_member's_sign": {"agree": 61, "disagree": 0, "too_close_to_tell": 7}, "on_each_pair's_order": {"agree": 2095, "disagree": 0, "too_close_to_tell": 183}, "mean_difference": 0.184, "mean_absolute_difference_as_percent_of_the_mean_size": 5.2, "mean_absolute_difference_in_changes_between_members_as_percent_of_their_mean_size": 2.8}, "MP2 against r²SCAN": {"on_each_member's_sign": {"agree": 61, "disagree": 0, "too_close_to_tell": 7}, "on_each_pair's_order": {"agree": 2090, "disagree": 0, "too_close_to_tell": 188}, "mean_difference": 0.21, "mean_absolute_difference_as_percent_of_the_mean_size": 6.5, "mean_absolute_difference_in_changes_between_members_as_percent_of_their_mean_size": 5.2}, "CCSD(T) against r²SCAN": {"on_each_member's_sign": {"agree": 61, "disagree": 0, "too_close_to_tell": 7}, "on_each_pair's_order": {"agree": 2094, "disagree": 0, "too_close_to_tell": 184}, "mean_difference": 0.41, "mean_absolute_difference_as_percent_of_the_mean_size": 11.6, "mean_absolute_difference_in_changes_between_members_as_percent_of_their_mean_size": 5.0}, "Hartree–Fock against r²SCAN": {"on_each_member's_sign": {"agree": 57, "disagree": 0, "too_close_to_tell": 11}, "on_each_pair's_order": {"agree": 2048, "disagree": 3, "too_close_to_tell": 227}, "mean_difference": 1.29, "mean_absolute_difference_as_percent_of_the_mean_size": 36.3, "mean_absolute_difference_in_changes_between_members_as_percent_of_their_mean_size": 10.3}}}, {"quantity": "the closest approach at 1000 eV, in Å", "methods_and_checks": [{"for": ["H", "He", "Li", "Be", "B", "C", "N", "O", "F", "Ne", "Na", "Mg", "Al", "Si", "P", "S", "Cl", "Ar", "Ca", "Sc", "Ti", "V", "Cr", "Mn", "Fe", "Co", "Ni", "Cu", "Zn", "Ga", "Ge", "As", "Se", "Br", "Kr", "Rb", "Sr", "Y", "Zr", "Nb", "Mo", "Ru", "Rh", "Pd", "Ag", "Cd", "In", "Sn", "Sb", "Te", "I", "Xe", "Cs", "La", "Lu", "Hf", "Ta", "W", "Re", "Os", "Ir", "Pt", "Au", "Hg", "Tl", "Pb", "Bi"], "about": "All-electron calculations in PySCF, spin-unrestricted, with scalar relativity (spin-free X2C), Gaussian nuclei, density fitting and no spin–orbit coupling. The basis is Dyall's uncontracted all-electron triple-zeta one, to which we added even-tempered diffuse functions, and d and f functions in its gaps. It has no counterpoise correction. Of the functionals, r²SCAN is the main one, and only ωB97M-V has a term for dispersion. At each distance r²SCAN searched the spins and the numbers of filled σ, π, δ and φ orbitals, in the like double-zeta basis, with real orbitals and the symmetry C2v. It moved one electron at a time, tried the neighbouring distances' configurations and orbitals, and tried opposite spins on the two atoms. The other methods ranked up to twelve of its configurations within 2 eV of its lowest, in that basis. Its own lowest few and each of theirs were then run in the triple-zeta basis, where each method gives its lowest. They all start from r²SCAN's orbitals, so they can miss a state that it puts higher or lacks, as where Hartree–Fock would part the two spins further, or slide into another of the same symmetry. No solution's stability was tested, so one may be a saddle point, and too high. For each free atom, up to eight within 2 eV were run in every method. A d-block atom was also run from every high-spin filling of its s and d orbitals, and of their hybrids. Under about 100 eV, Hartree–Fock then made a like search of its own for the pair, and gives the lower of its two results. MP2 and CCSD(T) weren't run on that search's states. The turning point of a head-on collision with that energy in the centre-of-mass frame, by interpolating each method's energies. MP2 and CCSD(T) freeze the inner shells of heavy pairs. Hartree–Fock has no correlation, so it's also tallied apart. Pairs of noble gases missed our check against 26 curves of 14 pairs, which were fitted to the scattering of fast beams between 1954 and 1974, and mostly come from one review (Leonas, Sov. Phys. Usp. 15, 266 (1973)). At the middles of those curves, from 0.4 to 78 eV, r²SCAN's closest approach is off by a mean 5.4% (the mark was 5%, the signed mean is +3.7% and the worst 13%), CCSD(T)'s by 5.4% and the ZBL formula's by 9.7%. In its changes between pairs, of a mean 0.61 Å, r²SCAN is off by 21% (the mark was a third), with the right sign in 219 of the 222 over 0.1 Å. Other pairs are unchecked."}, {"for": ["Tc"], "about": "All-electron calculations in PySCF, spin-unrestricted, with scalar relativity (spin-free X2C), Gaussian nuclei, density fitting and no spin–orbit coupling. The basis is Dyall's uncontracted all-electron triple-zeta one, to which we added even-tempered diffuse functions, and d and f functions in its gaps. It has no counterpoise correction. Of the functionals, r²SCAN is the main one, and only ωB97M-V has a term for dispersion. At each distance r²SCAN searched the spins and the numbers of filled σ, π, δ and φ orbitals, in the like double-zeta basis, with real orbitals and the symmetry C2v. It moved one electron at a time, tried the neighbouring distances' configurations and orbitals, and tried opposite spins on the two atoms. The other methods ranked up to twelve of its configurations within 2 eV of its lowest, in that basis. Its own lowest few and each of theirs were then run in the triple-zeta basis, where each method gives its lowest. They all start from r²SCAN's orbitals, so they can miss a state that it puts higher or lacks, as where Hartree–Fock would part the two spins further, or slide into another of the same symmetry. No solution's stability was tested, so one may be a saddle point, and too high. For each free atom, up to eight within 2 eV were run in every method. A d-block atom was also run from every high-spin filling of its s and d orbitals, and of their hybrids. Under about 100 eV, Hartree–Fock then made a like search of its own for the pair, and gives the lower of its two results. MP2 and CCSD(T) weren't run on that search's states. Since r²SCAN doesn't keep Tc's d⁵s², every method, with MP2 and CCSD(T), was also run under about 15 eV from the free atoms' Hartree–Fock orbitals, with Tc in that state and any spins opposed, and gives its lowest result. The turning point of a head-on collision with that energy in the centre-of-mass frame, by interpolating each method's energies. MP2 and CCSD(T) freeze the inner shells of heavy pairs. Hartree–Fock has no correlation, so it's also tallied apart. Pairs of noble gases missed our check against 26 curves of 14 pairs, which were fitted to the scattering of fast beams between 1954 and 1974, and mostly come from one review (Leonas, Sov. Phys. Usp. 15, 266 (1973)). At the middles of those curves, from 0.4 to 78 eV, r²SCAN's closest approach is off by a mean 5.4% (the mark was 5%, the signed mean is +3.7% and the worst 13%), CCSD(T)'s by 5.4% and the ZBL formula's by 9.7%. In its changes between pairs, of a mean 0.61 Å, r²SCAN is off by 21% (the mark was a third), with the right sign in 219 of the 222 over 0.1 Å. Other pairs are unchecked."}], "members": [{"member": "H", "r²SCAN": 0.214, "LDA": 0.214, "PBE0": 0.214, "ωB97M-V": 0.214, "Hartree–Fock": 0.214, "MP2": 0.214, "CCSD(T)": 0.214}, {"member": "He", "r²SCAN": 0.294, "LDA": 0.294, "PBE0": 0.294, "ωB97M-V": 0.294, "Hartree–Fock": 0.295, "MP2": 0.294, "CCSD(T)": 0.294}, {"member": "Li", "r²SCAN": 0.345, "LDA": 0.344, "PBE0": 0.344, "ωB97M-V": 0.345, "Hartree–Fock": 0.345, "MP2": 0.345, "CCSD(T)": 0.345}, {"member": "Be", "r²SCAN": 0.384, "LDA": 0.383, "PBE0": 0.384, "ωB97M-V": 0.384, "Hartree–Fock": 0.385, "MP2": 0.384, "CCSD(T)": 0.384}, {"member": "B", "r²SCAN": 0.416, "LDA": 0.414, "PBE0": 0.416, "ωB97M-V": 0.416, "Hartree–Fock": 0.417, "MP2": 0.416, "CCSD(T)": 0.416}, {"member": "C", "r²SCAN": 0.44, "LDA": 0.439, "PBE0": 0.44, "ωB97M-V": 0.441, "Hartree–Fock": 0.443, "MP2": 0.441, "CCSD(T)": 0.441}, {"member": "N", "r²SCAN": 0.46, "LDA": 0.459, "PBE0": 0.46, "ωB97M-V": 0.46, "Hartree–Fock": 0.462, "MP2": 0.461, "CCSD(T)": 0.461}, {"member": "O", "r²SCAN": 0.477, "LDA": 0.475, "PBE0": 0.477, "ωB97M-V": 0.477, "Hartree–Fock": 0.478, "MP2": 0.477, "CCSD(T)": 0.477}, {"member": "F", "r²SCAN": 0.493, "LDA": 0.492, "PBE0": 0.493, "ωB97M-V": 0.493, "Hartree–Fock": 0.494, "MP2": 0.493, "CCSD(T)": 0.493}, {"member": "Ne", "r²SCAN": 0.51, "LDA": 0.509, "PBE0": 0.51, "ωB97M-V": 0.51, "Hartree–Fock": 0.511, "MP2": 0.511, "CCSD(T)": 0.511}, {"member": "Na", "r²SCAN": 0.525, "LDA": 0.524, "PBE0": 0.525, "ωB97M-V": 0.526, "Hartree–Fock": 0.527, "MP2": 0.526, "CCSD(T)": 0.526}, {"member": "Mg", "r²SCAN": 0.54, "LDA": 0.539, "PBE0": 0.54, "ωB97M-V": 0.541, "Hartree–Fock": 0.543, "MP2": 0.541, "CCSD(T)": 0.541}, {"member": "Al", "r²SCAN": 0.554, "LDA": 0.552, "PBE0": 0.554, "ωB97M-V": 0.554, "Hartree–Fock": 0.556}, {"member": "Si", "r²SCAN": 0.566, "LDA": 0.564, "PBE0": 0.566, "ωB97M-V": 0.566, "Hartree–Fock": 0.568}, {"member": "P", "r²SCAN": 0.577, "LDA": 0.575, "PBE0": 0.576, "ωB97M-V": 0.577, "Hartree–Fock": 0.579, "MP2": 0.578, "CCSD(T)": 0.578}, {"member": "S", "r²SCAN": 0.585, "LDA": 0.583, "PBE0": 0.585, "ωB97M-V": 0.586, "Hartree–Fock": 0.588, "MP2": 0.587, "CCSD(T)": 0.587}, {"member": "Cl", "r²SCAN": 0.593, "LDA": 0.591, "PBE0": 0.593, "ωB97M-V": 0.593, "Hartree–Fock": 0.596, "MP2": 0.595, "CCSD(T)": 0.595}, {"member": "Ar", "r²SCAN": 0.601, "LDA": 0.599, "PBE0": 0.601, "ωB97M-V": 0.601, "Hartree–Fock": 0.603, "MP2": 0.602, "CCSD(T)": 0.602}, {"member": "Ca", "r²SCAN": 0.611, "LDA": 0.609, "PBE0": 0.611, "ωB97M-V": 0.611, "Hartree–Fock": 0.613, "MP2": 0.612, "CCSD(T)": 0.612}, {"member": "Sc", "r²SCAN": 0.613, "LDA": 0.611, "PBE0": 0.613, "ωB97M-V": 0.614, "Hartree–Fock": 0.615, "MP2": 0.614, "CCSD(T)": 0.614}, {"member": "Ti", "r²SCAN": 0.615, "LDA": 0.613, "PBE0": 0.615, "ωB97M-V": 0.615, "Hartree–Fock": 0.617, "MP2": 0.616, "CCSD(T)": 0.616}, {"member": "V", "r²SCAN": 0.616, "LDA": 0.615, "PBE0": 0.616, "ωB97M-V": 0.617, "Hartree–Fock": 0.619, "MP2": 0.617, "CCSD(T)": 0.618}, {"member": "Cr", "r²SCAN": 0.618, "LDA": 0.617, "PBE0": 0.618, "ωB97M-V": 0.618, "Hartree–Fock": 0.62, "MP2": 0.619, "CCSD(T)": 0.619}, {"member": "Mn", "r²SCAN": 0.62, "LDA": 0.619, "PBE0": 0.62, "ωB97M-V": 0.621, "Hartree–Fock": 0.623, "MP2": 0.621, "CCSD(T)": 0.621}, {"member": "Fe", "r²SCAN": 0.624, "LDA": 0.622, "PBE0": 0.624, "ωB97M-V": 0.624, "Hartree–Fock": 0.626, "MP2": 0.624, "CCSD(T)": 0.625}, {"member": "Co", "r²SCAN": 0.628, "LDA": 0.627, "PBE0": 0.628, "ωB97M-V": 0.629, "Hartree–Fock": 0.63, "MP2": 0.629, "CCSD(T)": 0.629}, {"member": "Ni", "r²SCAN": 0.634, "LDA": 0.633, "PBE0": 0.634, "ωB97M-V": 0.635, "Hartree–Fock": 0.636, "MP2": 0.636, "CCSD(T)": 0.636}, {"member": "Cu", "r²SCAN": 0.642, "LDA": 0.64, "PBE0": 0.642, "ωB97M-V": 0.642, "Hartree–Fock": 0.643}, {"member": "Zn", "r²SCAN": 0.65, "LDA": 0.649, "PBE0": 0.65, "ωB97M-V": 0.65, "Hartree–Fock": 0.652, "MP2": 0.651, "CCSD(T)": 0.651}, {"member": "Ga", "r²SCAN": 0.658, "LDA": 0.657, "PBE0": 0.658, "ωB97M-V": 0.659, "Hartree–Fock": 0.66, "MP2": 0.659, "CCSD(T)": 0.659}, {"member": "Ge", "r²SCAN": 0.666, "LDA": 0.665, "PBE0": 0.666, "ωB97M-V": 0.667, "Hartree–Fock": 0.668}, {"member": "As", "r²SCAN": 0.675, "LDA": 0.673, "PBE0": 0.675, "ωB97M-V": 0.675, "Hartree–Fock": 0.677}, {"member": "Se", "r²SCAN": 0.683, "LDA": 0.681, "PBE0": 0.683, "ωB97M-V": 0.683, "Hartree–Fock": 0.685}, {"member": "Br", "r²SCAN": 0.69, "LDA": 0.689, "PBE0": 0.69, "ωB97M-V": 0.691, "Hartree–Fock": 0.693}, {"member": "Kr", "r²SCAN": 0.698, "LDA": 0.696, "PBE0": 0.697, "ωB97M-V": 0.698, "Hartree–Fock": 0.7, "MP2": 0.699, "CCSD(T)": 0.699}, {"member": "Rb", "r²SCAN": 0.702, "LDA": 0.7, "PBE0": 0.702, "ωB97M-V": 0.702, "Hartree–Fock": 0.705, "MP2": 0.703, "CCSD(T)": 0.704}, {"member": "Sr", "r²SCAN": 0.705, "LDA": 0.703, "PBE0": 0.705, "ωB97M-V": 0.705, "Hartree–Fock": 0.708, "MP2": 0.706, "CCSD(T)": 0.707}, {"member": "Y", "r²SCAN": 0.707, "LDA": 0.705, "PBE0": 0.707, "ωB97M-V": 0.707, "Hartree–Fock": 0.71, "MP2": 0.708, "CCSD(T)": 0.708}, {"member": "Zr", "r²SCAN": 0.709, "LDA": 0.707, "PBE0": 0.709, "ωB97M-V": 0.709, "Hartree–Fock": 0.712, "MP2": 0.71, "CCSD(T)": 0.71}, {"member": "Nb", "r²SCAN": 0.711, "LDA": 0.709, "PBE0": 0.711, "ωB97M-V": 0.712, "Hartree–Fock": 0.714, "MP2": 0.712, "CCSD(T)": 0.712}, {"member": "Mo", "r²SCAN": 0.714, "LDA": 0.712, "PBE0": 0.714, "ωB97M-V": 0.714, "Hartree–Fock": 0.717, "MP2": 0.714, "CCSD(T)": 0.715}, {"member": "Tc", "r²SCAN": 0.716, "LDA": 0.714, "PBE0": 0.716, "ωB97M-V": 0.716, "Hartree–Fock": 0.719, "MP2": 0.716, "CCSD(T)": 0.717}, {"member": "Ru", "r²SCAN": 0.718, "LDA": 0.716, "PBE0": 0.718, "ωB97M-V": 0.718, "Hartree–Fock": 0.721, "MP2": 0.718, "CCSD(T)": 0.719}, {"member": "Rh", "r²SCAN": 0.721, "LDA": 0.719, "PBE0": 0.721, "ωB97M-V": 0.721, "Hartree–Fock": 0.724, "MP2": 0.721, "CCSD(T)": 0.722}, {"member": "Pd", "r²SCAN": 0.725, "LDA": 0.723, "PBE0": 0.725, "ωB97M-V": 0.725, "Hartree–Fock": 0.728, "MP2": 0.726, "CCSD(T)": 0.727}, {"member": "Ag", "r²SCAN": 0.729, "LDA": 0.727, "PBE0": 0.73, "ωB97M-V": 0.73, "Hartree–Fock": 0.733, "MP2": 0.731, "CCSD(T)": 0.732}, {"member": "Cd", "r²SCAN": 0.735, "LDA": 0.732, "PBE0": 0.735, "ωB97M-V": 0.735, "Hartree–Fock": 0.738, "MP2": 0.736, "CCSD(T)": 0.737}, {"member": "In", "r²SCAN": 0.739, "LDA": 0.737, "PBE0": 0.739, "ωB97M-V": 0.74, "Hartree–Fock": 0.743, "MP2": 0.741, "CCSD(T)": 0.741}, {"member": "Sn", "r²SCAN": 0.743, "LDA": 0.741, "PBE0": 0.743, "ωB97M-V": 0.744, "Hartree–Fock": 0.748, "MP2": 0.745, "CCSD(T)": 0.746}, {"member": "Sb", "r²SCAN": 0.747, "LDA": 0.744, "PBE0": 0.747, "ωB97M-V": 0.748, "Hartree–Fock": 0.752, "MP2": 0.749, "CCSD(T)": 0.749}, {"member": "Te", "r²SCAN": 0.75, "LDA": 0.748, "PBE0": 0.75, "ωB97M-V": 0.751, "Hartree–Fock": 0.755}, {"member": "I", "r²SCAN": 0.753, "LDA": 0.751, "PBE0": 0.753, "ωB97M-V": 0.754, "Hartree–Fock": 0.758}, {"member": "Xe", "r²SCAN": 0.756, "LDA": 0.753, "PBE0": 0.756, "ωB97M-V": 0.757, "Hartree–Fock": 0.761}, {"member": "Cs", "r²SCAN": 0.756, "LDA": 0.754, "PBE0": 0.756, "ωB97M-V": 0.757, "Hartree–Fock": 0.762}, {"member": "La", "r²SCAN": 0.751, "LDA": 0.749, "PBE0": 0.752, "ωB97M-V": 0.752, "Hartree–Fock": 0.757}, {"member": "Lu", "r²SCAN": 0.744, "LDA": 0.743, "PBE0": 0.744, "ωB97M-V": 0.745, "Hartree–Fock": 0.746, "MP2": 0.745, "CCSD(T)": 0.746}, {"member": "Hf", "r²SCAN": 0.749, "LDA": 0.747, "PBE0": 0.749, "ωB97M-V": 0.749, "Hartree–Fock": 0.751}, {"member": "Ta", "r²SCAN": 0.753, "LDA": 0.752, "PBE0": 0.753, "ωB97M-V": 0.754, "Hartree–Fock": 0.756}, {"member": "W", "r²SCAN": 0.758, "LDA": 0.756, "PBE0": 0.758, "ωB97M-V": 0.758, "Hartree–Fock": 0.761}, {"member": "Re", "r²SCAN": 0.761, "LDA": 0.76, "PBE0": 0.762, "ωB97M-V": 0.762, "Hartree–Fock": 0.765, "MP2": 0.763, "CCSD(T)": 0.763}, {"member": "Os", "r²SCAN": 0.765, "LDA": 0.764, "PBE0": 0.765, "ωB97M-V": 0.766, "Hartree–Fock": 0.768, "MP2": 0.767, "CCSD(T)": 0.767}, {"member": "Ir", "r²SCAN": 0.769, "LDA": 0.768, "PBE0": 0.77, "ωB97M-V": 0.77, "Hartree–Fock": 0.772, "MP2": 0.771, "CCSD(T)": 0.771}, {"member": "Pt", "r²SCAN": 0.774, "LDA": 0.772, "PBE0": 0.774, "ωB97M-V": 0.775, "Hartree–Fock": 0.777, "MP2": 0.776, "CCSD(T)": 0.776}, {"member": "Au", "r²SCAN": 0.78, "LDA": 0.778, "PBE0": 0.78, "ωB97M-V": 0.78, "Hartree–Fock": 0.783, "MP2": 0.781, "CCSD(T)": 0.781}, {"member": "Hg", "r²SCAN": 0.785, "LDA": 0.783, "PBE0": 0.785, "ωB97M-V": 0.786, "Hartree–Fock": 0.789, "MP2": 0.787, "CCSD(T)": 0.787}, {"member": "Tl", "r²SCAN": 0.79, "LDA": 0.788, "PBE0": 0.79, "ωB97M-V": 0.791, "Hartree–Fock": 0.794, "MP2": 0.792, "CCSD(T)": 0.792}, {"member": "Pb", "r²SCAN": 0.795, "LDA": 0.792, "PBE0": 0.794, "ωB97M-V": 0.795, "Hartree–Fock": 0.798, "MP2": 0.796, "CCSD(T)": 0.797}, {"member": "Bi", "r²SCAN": 0.799, "LDA": 0.796, "PBE0": 0.798, "ωB97M-V": 0.799, "Hartree–Fock": 0.803, "MP2": 0.8, "CCSD(T)": 0.801}], "agreement": {"margin": 0.005, "all methods but Hartree–Fock": {"on_each_member's_sign": {"agree": 68, "disagree": 0}, "on_each_pair's_order": {"agree": 2198, "disagree": 0, "too_close_to_tell": 80}}, "all methods": {"on_each_member's_sign": {"agree": 68, "disagree": 0}, "on_each_pair's_order": {"agree": 2196, "disagree": 0, "too_close_to_tell": 82}}, "LDA against r²SCAN": {"on_each_member's_sign": {"agree": 68, "disagree": 0}, "on_each_pair's_order": {"agree": 2201, "disagree": 0, "too_close_to_tell": 77}, "mean_difference": -0.00169, "mean_absolute_difference_as_percent_of_the_mean_size": 0.3, "mean_absolute_difference_in_changes_between_members_as_percent_of_their_mean_size": 0.5}, "PBE0 against r²SCAN": {"on_each_member's_sign": {"agree": 68, "disagree": 0}, "on_each_pair's_order": {"agree": 2204, "disagree": 0, "too_close_to_tell": 74}, "mean_difference": -1.47e-05, "mean_absolute_difference_as_percent_of_the_mean_size": 0.0, "mean_absolute_difference_in_changes_between_members_as_percent_of_their_mean_size": 0.2}, "ωB97M-V against r²SCAN": {"on_each_member's_sign": {"agree": 68, "disagree": 0}, "on_each_pair's_order": {"agree": 2202, "disagree": 0, "too_close_to_tell": 76}, "mean_difference": 0.000441, "mean_absolute_difference_as_percent_of_the_mean_size": 0.1, "mean_absolute_difference_in_changes_between_members_as_percent_of_their_mean_size": 0.4}, "MP2 against r²SCAN": {"on_each_member's_sign": {"agree": 53, "disagree": 0}, "on_each_pair's_order": {"agree": 1330, "disagree": 0, "too_close_to_tell": 48}, "mean_difference": 0.00102, "mean_absolute_difference_as_percent_of_the_mean_size": 0.2, "mean_absolute_difference_in_changes_between_members_as_percent_of_their_mean_size": 0.5}, "CCSD(T) against r²SCAN": {"on_each_member's_sign": {"agree": 53, "disagree": 0}, "on_each_pair's_order": {"agree": 1330, "disagree": 0, "too_close_to_tell": 48}, "mean_difference": 0.0013, "mean_absolute_difference_as_percent_of_the_mean_size": 0.2, "mean_absolute_difference_in_changes_between_members_as_percent_of_their_mean_size": 0.5}, "Hartree–Fock against r²SCAN": {"on_each_member's_sign": {"agree": 68, "disagree": 0}, "on_each_pair's_order": {"agree": 2201, "disagree": 0, "too_close_to_tell": 77}, "mean_difference": 0.00272, "mean_absolute_difference_as_percent_of_the_mean_size": 0.4, "mean_absolute_difference_in_changes_between_members_as_percent_of_their_mean_size": 1.0}}}]}